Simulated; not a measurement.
{"reaction": "[WO₃(OH)]⁻ + C₆H₅NO₂ ⇌ [WO₂(C₆H₄NO₂)(OH)₂]⁻", "what": "Exchange of hydroxide, oxide or water for C₆H₅NO₂, to give W(VI) with 1 × picolinate, at a net charge of −1", "ligand": {"name": "picolinate", "as_a_neutral_molecule": "C₆H₅NO₂", "SMILES_without_its_movable_protons,_and_with_its_donors_numbered": "[n:1]1ccccc1C([O-:2])=[O:3]"}, "about": "An equilibrium in water at 25 °C and infinite dilution, of the sort that decides what wet etches, cleans and polishes dissolve and keep in solution. A complex here has one central atom, and is given in its lowest form found, with whatever number of bound waters that has. Ions and ligands are crossed to fill series, so many of these species would really precipitate, polymerise or react further, or form too slowly to be seen, and none of that is considered.", "series": ["Exchange of hydroxide, oxide or water for C₆H₅NO₂, to give M(VI) with 1 × picolinate, at a net charge of −1", "Exchange of hydroxide, oxide or water for L, with a charge of 0, to give W(VI) with 1 × L, at a net charge of −1", "Exchange of hydroxide, oxide or water for C₆H₅NO₂, to give W(VI) with n × picolinate, at a net charge of −1", "Exchange of hydroxide, oxide or water for C₆H₅NO₂, to give W(VI) with 1 × picolinate, at a net charge of q"], "method": {"solvent": "There are two models of the water, both inside a continuum. The fuller one gives each solute 12 explicit outer waters, beyond any that are bound to its centre. The other has no outer waters. The continuum has no hydrogen bonds, and hydrates small or highly charged ions too weakly, so without outer waters a reaction that neutralises charge is often too favourable by many powers of ten.", "structures": "The learned potential OrbMol-v2, with a cheap continuum and corrections from DFT, searched the number of bound waters, the donors, the protons' places, the shape and the conformation. The lowest forms were then relaxed in B3LYP-D4 by PySCF, in C-PCM water with SMD's radii, with def2-SVP on H to F, def2-TZVP on heavier atoms (less the main groups' f functions), and diffuse functions on N, chalcogens and halogens. They were ranked by their free energy in ωB97M-V, the main method, less 8 kJ/mol for each bound water, which is our estimate of its gain from outer waters. The lowest was given outer waters, as were any close second and any likely form with one or two more bound waters, which may last only among outer ones. The lowest of those was then taken, by that method and the potential's vibrations, or by DFT's own where those were in doubt. It's used in every method. The model with no outer waters uses the form from which that cluster was begun, which needn't be its own lowest. Except under its clusters, a species is described below as it is with no outer waters.", "outer_waters": "The learned potential searched about 250 arrangements of the outer waters on that form, and B3LYP-D4 relaxed the whole of the likeliest cluster in which the solute keeps its protons and ligands. Its vibrations are from one-sided differences of DFT's forces, less the potential's estimate of their anharmonic error. A solute X has the chemical potential of X(H₂O)₁₂, less that of (H₂O)₁₂ at a twelfth of the liquid's concentration. One minimum so stands for the liquid's many arrangements. Bound waters may come off as it relaxes, which leaves more than 12 outer ones, and those further ones are subtracted at water's own chemical potential. The solute's conformation isn't searched again among the waters, so it may keep an inner hydrogen bond that they would really open. A free ligand, or an ion with only water's ligands, usually has the mean of two or three independent searches. Any CCSD(T) value with outer waters is ωB97M-V's, plus what CCSD(T) changes in the reaction without them, in which each proton is for this counted as H₃O⁺ less H₂O. There is none if a species has another form among the waters.", "free_energies": "All methods share the terms for nuclear motion: a rigid rotor with B3LYP-D4's unscaled harmonic vibrations, from differences of its forces, with Grimme's free-rotor entropy for modes under about 100 cm⁻¹. Small imaginary wavenumbers, which waters' nearly free turns often give, count as real. The terms include the spin's multiplicity and the symmetry number, which for a complex and its clusters is that of its donors on the nearest ideal polyhedron, halved if it's chiral and its ligand isn't. A linear complex has the whole molecule's, if that is larger. Other forms, conformers and orbital degeneracy aren't counted. Solutes are at 1 mol/L, and water is the pure liquid.", "stand_ins": "So it searched again, with a closed-shell element standing in for the centre, for the forms and outer waters of [WO₃(OH)]⁻, and for the forms and outer waters of [WO₂(C₆H₄NO₂)(OH)₂]⁻. DFT relaxed both results with the real element, and the second was taken if it was clearly lower or a new form.", "energies": "Final energies are single points by PySCF, in the def2-TZVPD basis with density fitting, in SMD's continuum of water at 25 °C, with SMD18's radii for Br and I and at least 2 Å for each metal. Elements past Kr have def2's scalar-relativistic core potentials, and there is no other relativity, no spin–orbit coupling and no counterpoise correction. The second continuum is C-PCM, with 1.2 times the van der Waals radii (1.32 Å for H, and at least 2.4 Å for metals) and no surface tensions. The values in a vacuum are on the same structures. There most ions with two or more negative charges don't bind their last electrons, which only the basis holds in. CCSD(T) is a composite estimate of its basis limit in a vacuum, with ωB97M-V's solvation energy added: Hartree–Fock in quadruple zeta, MP2's correlation extrapolated from triple and quadruple zeta (both by PySCF), and Psi4's DLPNO-CCSD(T) less its local MP2 in triple zeta, with its normal cut-offs, but for a tight one on pairs and looser ones on triples. The bases are jun-cc-pV(n+d)Z for H, B to F and Al to Cl, cc-pwCVnZ for the d block, and aug-cc-pwCVnZ less its highest diffuse shell for the heavier p block, with core potentials from Cu on. The d block's outer cores and the heavier p block's d shells are correlated, and other cores are frozen. On 14 small reactions of ours, the local approximation was 0.014 eV (0.6% of their mean size) from canonical CCSD(T) on average, and at most 0.04 eV (3%), and bound every complex a little too weakly. The local approximation can err more for a metal's oxo ions than for other species. On seven such reactions it was within 0.04 eV of canonical CCSD(T) for four, and off by 1.0, 2.2 and 2.3 powers of ten for the rest, the last being for HMnO₄'s pKa with no outer waters, which it puts at −2.0 against the canonical −4.3 (about 50% off).", "water": "With outer waters, a water molecule's chemical potential is the step from (H₂O)₁₂ to (H₂O)₁₃, by the means of about 16 searches of each. Without them, it's that of one molecule in the continuum, at 55.34 mol/L.", "properties": "Charges, spins and Wiberg's bond orders are of ωB97M-V's orbitals in SMD, in intrinsic atomic orbitals that are built on the free atoms' Hartree–Fock orbitals. The frontier levels are that calculation's too, where the lowest empty one is often a diffuse state, and the dipole is about the centre of mass.", "tests": "Of 464 species that were searched again with twice the starts, 13 came out over 14 kJ/mol lower with outer waters, which is 2.5 powers of ten in a constant, and 13 as much higher. The largest fall was 25 kJ/mol. Of 925 searches of outer waters on ions that had several, 1 ended over 25 kJ/mol above their middle one, or the lower of two. Such a stray is left out, but wouldn't be noticed in a complex with a ligand, which nearly always has only one. In 189 reactions with no outer waters, ωB97M-V/def2-QZVPPD was 2.9 kJ/mol from the main method on average (4.2% of their free energies' mean size). In 189 reactions with no outer waters, ωB97M-V by Psi4 was 0.9 kJ/mol from the main method on average (1.3% of their free energies' mean size).", "runs": "The runs below include those on rival forms, whose warnings needn't apply to the forms that are used."}, "results": [{"model": "with 12 outer waters", "equation": "[WO₃(OH)]⁻ + C₆H₅NO₂ ⇌ [WO₂(C₆H₄NO₂)(OH)₂]⁻", "known_error": "We found too few measured constants of this sort to check it. As a rough guide, this is the check of our binding constants. Against 553 binding constants that were measured, or follow from measured constants, ωB97M-V's values with 12 outer waters were 2.5 powers of ten off on average (50% of their mean size), with a mean error of +1.8.", "scatter": "Independent searches of one solute's outer waters scatter by about 6 kJ/mol, which here is a standard deviation of about 1.4 in the value.", "log₁₀ K of exchange": {"ωB97M-V": 4.1, "PBE0-D3(BJ)": 1.0, "r²SCAN-D4": 1.7, "CCSD(T)": 3.6}, "agreement": "The 4 methods agree in sign, and span 3.1, or 76% of ωB97M-V's value. They share the structures and the model of the water, whose errors aren't in that spread."}, {"model": "with no outer waters", "equation": "[WO₃(OH)]⁻ + C₆H₅NO₂ ⇌ [WO₂(C₆H₄NO₂)(OH)₂]⁻", "known_error": "We found too few measured constants of this sort to check it. As a rough guide, this is the check of our binding constants. Against 553 binding constants that were measured, or follow from measured constants, ωB97M-V's values with no outer waters were 9.3 powers of ten off on average (185% of their mean size), with a mean error of +9.3.", "log₁₀ K of exchange": {"ωB97M-V": 4.6, "PBE0-D3(BJ)": 2.9, "r²SCAN-D4": 4.0, "LC-ωPBE-D3(BJ)": 4.8, "CCSD(T)": 4.0}, "agreement": "The 5 methods agree in sign, and span 1.9, or 41% of ωB97M-V's value. They share the structures and the model of the water, whose errors aren't in that spread.", "in_another_continuum": {"ωB97M-V in C-PCM": 9.2}}], "free_energy's_parts_kJ_per_mol": {"ωB97M-V energy in a vacuum": -182.2, "ωB97M-V SMD solvation": 108.3, "B3LYP-D4 nuclear motion, with spin and symmetry": 47.8, "total with no outer waters": -26.1, "ωB97M-V change to the model with outer waters": 2.5, "total with 12 outer waters": -23.6}, "species": [{"species": "[WO₃(OH)]⁻", "spin": "singlet", "coordination_number": 4, "shape": "tetrahedral", "bonds_to_the_centre": [{"donor": "O", "B3LYP-D4_lengths_Å": [1.763, 1.764, 1.764], "ωB97M-V_bond_orders": [1.48, 1.46, 1.46]}, {"donor": "OH", "B3LYP-D4_lengths_Å": [1.92], "ωB97M-V_bond_orders": [0.77]}], "ωB97M-V_charges_e": {"W": 2.06, "O, on average": -0.88, "OH": -0.44}, "most_positive_proton": {"on": "O", "ωB97M-V_charge_e": 0.421, "B3LYP-D4_bond_length_Å": 0.972}, "ωB97M-V_levels_eV": {"highest filled": -10.281, "lowest empty": 0.87}, "ωB97M-V_dipole_D": 5.67, "ωB97M-V_SMD_solvation_energy_kJ_per_mol": -296.2, "CCSD_T1_diagnostic": 0.0234, "B3LYP-D4_zero_point_energy_kJ_per_mol": 54.7, "symmetry_number": 3, "searched": {"relaxations by the learned potential": 528, "constitutions ranked by DFT": 26, "forms that DFT began to relax": 17}, "other_forms": [{"form": "[WO₂(OH)₃]⁻", "spin": "singlet", "shape": "trigonal bipyramidal", "donors": {"O": 2, "OH": 3}, "free_energy_above_it_with_no_outer_waters_kJ_per_mol": {"ωB97M-V": 18.7, "PBE0-D3(BJ)": 23.8, "r²SCAN-D4": 16.5, "LC-ωPBE-D3(BJ)": 19.2}}, {"form": "[WO₂(OH)₃(H₂O)]⁻", "spin": "singlet", "shape": "octahedral", "donors": {"O": 2, "OH": 3, "H₂O": 1}, "free_energy_above_it_with_no_outer_waters_kJ_per_mol": {"ωB97M-V": 30.1, "PBE0-D3(BJ)": 40.4, "r²SCAN-D4": 26.9, "LC-ωPBE-D3(BJ)": 34.2}}], "forms_compared_with_outer_waters": {"about": "Each is from its own search, and as DFT left it. Their free energies are by ωB97M-V and the learned potential's vibrations, and are unsure by about 10 kJ/mol. ", "forms": [{"form": "[WO₃(OH)]⁻", "spin": "singlet", "shape": "tetrahedral", "donors": {"O": 3, "OH": 1}, "free_energy_kJ_per_mol": 0}, {"form": "[WO₂(OH)₃(H₂O)]⁻", "spin": "singlet", "shape": "octahedral", "donors": {"O": 2, "OH": 3, "H₂O": 1}, "free_energy_kJ_per_mol": 12}]}, "its_clusters_with_outer_waters": [{"hydrogen_bonds_given_to_the_outer_waters": 1, "hydrogen_bonds_taken_from_them": 6, "ωB97M-V_charge_on_them_e": -0.22, "B3LYP-D4_bonds_to_the_centre_Å": {"O": [1.767, 1.769, 1.77], "OH": [1.892]}, "ωB97M-V_chemical_potential_less_that_with_no_outer_waters_kJ_per_mol": 5.7}, {"hydrogen_bonds_given_to_the_outer_waters": 1, "hydrogen_bonds_taken_from_them": 7, "ωB97M-V_charge_on_them_e": -0.25, "B3LYP-D4_bonds_to_the_centre_Å": {"O": [1.768, 1.771, 1.773], "OH": [1.878]}, "ωB97M-V_chemical_potential_less_that_with_no_outer_waters_kJ_per_mol": -3.4}]}, {"species": "C₆H₅NO₂", "spin": "singlet", "the_ligands'_movable_protons_are_on": {"ring N": 1}, "most_positive_proton": {"on": "N", "ωB97M-V_charge_e": 0.381, "B3LYP-D4_bond_length_Å": 1.028}, "ωB97M-V_most_negative_donor's_charge_e": -0.73, "ωB97M-V_levels_eV": {"highest filled": -10.221, "lowest empty": -0.222}, "ωB97M-V_dipole_D": 16.2, "ωB97M-V_SMD_solvation_energy_kJ_per_mol": -129.1, "CCSD_T1_diagnostic": 0.0158, "B3LYP-D4_zero_point_energy_kJ_per_mol": 273.9, "symmetry_number": 1, "searched": {"relaxations by the learned potential": 352, "constitutions ranked by DFT": 4, "forms that DFT began to relax": 4}, "its_clusters_with_outer_waters": [{"hydrogen_bonds_given_to_the_outer_waters": 1, "hydrogen_bonds_taken_from_them": 3, "ωB97M-V_charge_on_them_e": -0.12, "ωB97M-V_chemical_potential_less_that_with_no_outer_waters_kJ_per_mol": 2.3}, {"hydrogen_bonds_given_to_the_outer_waters": 1, "hydrogen_bonds_taken_from_them": 4, "ωB97M-V_charge_on_them_e": -0.17, "ωB97M-V_chemical_potential_less_that_with_no_outer_waters_kJ_per_mol": 5.0}, {"hydrogen_bonds_given_to_the_outer_waters": 1, "hydrogen_bonds_taken_from_them": 3, "ωB97M-V_charge_on_them_e": -0.11, "ωB97M-V_chemical_potential_less_that_with_no_outer_waters_kJ_per_mol": -0.5}]}, {"species": "[WO₂(C₆H₄NO₂)(OH)₂]⁻", "spin": "singlet", "coordination_number": 6, "shape": "distorted octahedral", "opposite_each_other": ["O and carboxyl O of C₆H₄NO₂", "O and ring N of C₆H₄NO₂", "OH and OH"], "bonds_to_the_centre": [{"donor": "carboxyl O of C₆H₄NO₂", "B3LYP-D4_lengths_Å": [2.208], "ωB97M-V_bond_orders": [0.31]}, {"donor": "ring N of C₆H₄NO₂", "B3LYP-D4_lengths_Å": [2.366], "ωB97M-V_bond_orders": [0.25]}, {"donor": "O", "B3LYP-D4_lengths_Å": [1.748, 1.748], "ωB97M-V_bond_orders": [1.59, 1.61]}, {"donor": "OH", "B3LYP-D4_lengths_Å": [1.964, 1.964], "ωB97M-V_bond_orders": [0.72, 0.71]}], "ωB97M-V_charges_e": {"W": 2.04, "C₆H₄NO₂": -0.58, "OH, on average": -0.47, "O, on average": -0.76}, "most_positive_proton": {"on": "O", "ωB97M-V_charge_e": 0.402, "B3LYP-D4_bond_length_Å": 0.968}, "ωB97M-V_levels_eV": {"highest filled": -10.026, "lowest empty": 0.092}, "ωB97M-V_dipole_D": 17.35, "ωB97M-V_SMD_solvation_energy_kJ_per_mol": -317.0, "CCSD_T1_diagnostic": 0.0198, "B3LYP-D4_zero_point_energy_kJ_per_mol": 329.3, "symmetry_number": 1, "searched": {"relaxations by the learned potential": 440, "constitutions ranked by DFT": 54, "forms that DFT began to relax": 18}, "other_forms": [{"form": "[WO₃(C₆H₄NO₂)(H₂O)]⁻", "spin": "singlet", "shape": "octahedral", "donors": {"ring N of C₆H₄NO₂": 1, "carboxyl O of C₆H₄NO₂": 1, "O": 3, "H₂O": 1}, "free_energy_above_it_with_no_outer_waters_kJ_per_mol": {"ωB97M-V": 13.2, "PBE0-D3(BJ)": 11.7, "r²SCAN-D4": 11.0, "LC-ωPBE-D3(BJ)": 16.3}}, {"form": "[WO₃(C₆H₄NO₂)]⁻", "spin": "singlet", "shape": "trigonal bipyramidal", "donors": {"ring N of C₆H₄NO₂": 1, "carboxyl O of C₆H₄NO₂": 1, "O": 3}, "free_energy_above_it_with_no_outer_waters_kJ_per_mol": {"ωB97M-V": 13.8, "PBE0-D3(BJ)": 5.8, "r²SCAN-D4": 11.6, "LC-ωPBE-D3(BJ)": 14.2}}], "B3LYP-D4_harmonic_wavenumbers_cm⁻¹": "55 64 106 108 144 146 165 215 220 235 253 255 286 290 328 339 432 435 464 542 542 573 655 710 717 720 743 779 849 861 868 935 939 1011 1046 1050 1067 1109 1151 1200 1295 1339 1395 1470 1505 1627 1649 1668 3207 3218 3227 3233 3806 3809", "B3LYP-D4_atoms_Å": "W 0.000 0.000 0.000; N -1.400 1.388 -1.307; C -1.013 2.029 -2.417; C -1.891 2.833 -3.146; C -3.207 2.968 -2.702; C -3.604 2.297 -1.543; C -2.668 1.515 -0.872; C -2.998 0.750 0.390; O -2.023 0.075 0.881; O -4.135 0.802 0.874; H 0.025 1.892 -2.725; H -1.539 3.339 -4.046; H -3.917 3.590 -3.251; H -4.620 2.373 -1.157; O 0.165 1.675 1.012; O 1.329 0.301 -1.094; O 0.586 -1.067 1.254; O -0.877 -1.367 -1.105; H 0.157 2.511 0.524; H -1.054 -1.157 -2.033", "forms_compared_with_outer_waters": {"about": "Each is from its own search, and as DFT left it. Their free energies are by ωB97M-V and the learned potential's vibrations, and are unsure by about 10 kJ/mol. ", "forms": [{"form": "[WO₂(C₆H₄NO₂)(OH)₂]⁻", "spin": "singlet", "shape": "octahedral", "donors": {"ring N of C₆H₄NO₂": 1, "carboxyl O of C₆H₄NO₂": 1, "OH": 2, "O": 2}, "free_energy_kJ_per_mol": 0}, {"form": "[WO₃(C₆H₄NO₂)(H₂O)]⁻", "spin": "singlet", "shape": "octahedral", "donors": {"ring N of C₆H₄NO₂": 1, "carboxyl O of C₆H₄NO₂": 1, "O": 3, "H₂O": 1}, "free_energy_kJ_per_mol": 9}]}, "its_clusters_with_outer_waters": [{"hydrogen_bonds_given_to_the_outer_waters": 2, "hydrogen_bonds_taken_from_them": 6, "ωB97M-V_charge_on_them_e": -0.23, "B3LYP-D4_bonds_to_the_centre_Å": {"carboxyl O of C₆H₄NO₂": [2.174], "ring N of C₆H₄NO₂": [2.37], "O": [1.739, 1.78], "OH": [1.938, 1.944]}, "ωB97M-V_chemical_potential_less_that_with_no_outer_waters_kJ_per_mol": 6.0}], "the_first_cluster's_B3LYP-D4_atoms_Å": "W 0.000 0.000 0.000; N -0.482 1.328 -1.902; C 0.375 1.607 -2.890; C 0.013 2.411 -3.972; C -1.277 2.940 -4.019; C -2.167 2.647 -2.983; C -1.729 1.832 -1.943; C -2.606 1.452 -0.780; O -2.072 0.655 0.070; O -3.757 1.906 -0.679; H 1.372 1.177 -2.812; H 0.741 2.614 -4.759; H -1.588 3.574 -4.852; H -3.185 3.036 -2.973; O 0.264 1.758 0.771; O 1.670 -0.186 -0.588; O -0.129 -0.897 1.485; O -0.768 -1.356 -1.163; H 0.645 2.514 0.252; H -0.627 -1.365 -2.146; O 3.435 1.848 -1.085; H 3.682 1.796 -2.021; H 2.800 1.103 -0.950; O -4.202 2.135 2.054; H -4.755 2.918 2.194; H -4.154 2.031 1.075; O 2.429 -1.402 -2.914; H 2.978 -0.776 -3.411; H 2.176 -0.920 -2.088; O -1.580 -3.681 -0.066; H -2.105 -4.148 -0.733; H -1.316 -2.828 -0.497; O 3.998 -3.301 -1.624; H 3.488 -2.672 -2.188; H 4.900 -3.279 -1.978; O 3.601 -1.738 0.641; H 2.872 -1.186 0.275; H 3.829 -2.336 -0.110; O 1.511 3.756 -0.559; H 2.256 3.173 -0.841; H 1.056 3.998 -1.380; O -0.184 -1.568 -3.796; H 0.786 -1.496 -3.630; H -0.410 -0.783 -4.318; O -1.496 2.730 2.719; H -0.925 2.367 2.006; H -2.415 2.504 2.460; O 2.251 -3.488 2.368; H 2.739 -2.856 1.794; H 1.708 -4.012 1.739; O 0.767 -4.970 0.511; H 0.532 -5.846 0.852; H -0.099 -4.537 0.301; O 5.396 0.434 0.454; H 4.849 -0.374 0.574; H 4.815 1.016 -0.078"}], "run_times": ["a search by a learned potential (OrbMol-v2, with a cheap continuum), with single points by B3LYP-D4 in C-PCM water in PySCF, 3 runs (3 to 15 atoms): 18 to 163 s each on 8 vCPUs (AMD EPYC, Intel Xeon).", "relaxation of the likeliest forms by B3LYP-D4 in C-PCM water, in PySCF, 4 runs (3 to 14 atoms): 17 to 151 s each on 4 vCPUs (AMD EPYC).", "a search by a learned potential (OrbMol-v2, with a cheap continuum), with single points and forces by B3LYP-D4 in C-PCM water in PySCF, 2 runs (14 to 15 atoms): 185 to 215 s each on 8 vCPUs (AMD EPYC, Intel Xeon).", "relaxation of the likeliest forms by B3LYP-D4 in C-PCM water, in PySCF, 5 runs (12 to 23 atoms): 144 to 831 s each on 8 vCPUs (AMD EPYC, Intel Xeon).", "a search by a learned potential (OrbMol-v2, with a cheap continuum and a closed-shell stand-in for the centre), with single points by B3LYP-D4 in C-PCM water in PySCF (15 atoms): 76 s on 8 vCPUs (AMD EPYC).", "a search by a learned potential (OrbMol-v2, with a cheap continuum and a closed-shell stand-in for the centre), with single points and forces by B3LYP-D4 in C-PCM water in PySCF (15 atoms): 191 s on 8 vCPUs (AMD EPYC).", "vibrations by B3LYP-D4 in C-PCM water, in PySCF, 5 runs (3 to 14 atoms): 5 to 345 s each on 4 vCPUs (AMD EPYC, Intel Xeon).", "def2-TZVPD single points in PySCF, in four functionals in SMD water, and in ωB97M-V also in C-PCM and a vacuum, 11 runs (3 to 20 atoms): 11 to 1,067 s each on 4 vCPUs (AMD EPYC).", "a search for forms with more bound waters by a learned potential (OrbMol-v2, with a cheap continuum), with single points by B3LYP-D4 in C-PCM water in PySCF, 2 runs (15 to 23 atoms): 35 to 108 s each on 8 vCPUs (AMD EPYC).", "a search of outer waters by a learned potential (OrbMol-v2, with a cheap continuum), 9 runs (42 to 56 atoms): 516 to 1,413 s each on 32 vCPUs (AMD EPYC, Intel Xeon).", "relaxation with outer waters by B3LYP-D4 in C-PCM water, in PySCF, 15 runs (42 to 56 atoms): 523 to 3,079 s each on 16 vCPUs (AMD EPYC, Intel Xeon).", "a search of outer waters by a learned potential (OrbMol-v2, with a cheap continuum), with a closed-shell stand-in for the centre, 6 runs (42 to 56 atoms): 504 to 1,743 s each on 32 vCPUs (AMD EPYC, Intel Xeon).", "def2-TZVPD single points in PySCF, in three functionals in SMD water, 7 runs (42 to 50 atoms): 573 to 1,186 s each on 16 vCPUs (AMD EPYC, Intel Xeon).", "vibrations with outer waters by B3LYP-D4 in C-PCM water, in PySCF, 11 runs (42 to 56 atoms): 1,155 to 3,413 s each on 32 vCPUs (AMD EPYC, Intel Xeon).", "a search by a learned potential (OrbMol-v2, with a cheap continuum), with single points and forces by B3LYP-D4 in C-PCM water in PySCF (26 atoms): 703 s on 16 vCPUs (AMD EPYC).", "a search by a learned potential (OrbMol-v2, with a cheap continuum and a closed-shell stand-in for the centre), with single points and forces by B3LYP-D4 in C-PCM water in PySCF (26 atoms): 916 s on 16 vCPUs (AMD EPYC).", "vibrations by B3LYP-D4 in C-PCM water, in PySCF, 3 runs (17 to 20 atoms): 392 to 608 s each on 16 vCPUs (AMD EPYC).", "def2-TZVPD single points in PySCF, in three functionals in SMD water, 2 runs (56 atoms): 1,088 to 1,213 s each on 32 vCPUs (Intel Xeon)."]}